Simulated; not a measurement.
{"fragment": "SiH3N(CH3)2", "formula": "SiC2H9N", "covered_by": "CH3CH(CH3)O*, 6 in the cell, or 4.4 a nm²", "face": "C54-TiSi₂(111)", "about": "Part of a network of reactions for the thermal atomic layer deposition of TiSi2 on itself. The slab was cut from the crystal at rev-vdW-DF2's lattice (a = 4.805, b = 8.267, c = 8.541 Å), and is 6.9 Å thick, with its lowest 42% of atoms held and Si outermost. In rev-vdW-DF2 it had the lowest surface energy of 26 endings of 9 low-index faces that aren't polar, each in its smallest cell, at chemical potentials midway between those of the film's equilibria with its two neighbouring solids. In rev-vdW-DF2's tests of this slab with Cl, CO and an adatom, a finer k-mesh than the energies' moved an energy of adsorption by up to 0.01 eV (1.1%), a wider cell (where the site was the same) by 0.006 eV (0.5%), and more held layers by 0.04 eV (3.5%), where the percentages are of those energies' mean size. The film is taken to be this form of the crystal, though it may grow in another, or be amorphous.", "method": "Plane-wave PAW DFT in our DFT code. rev-vdW-DF2 made the structures and vibrations, from starts that learned potentials proposed, and r²SCAN+rVV10, optB88-vdW and RPBE are single points on those structures. optB88-vdW is close kin to rev-vdW-DF2, so their agreement shows little. RPBE has no dispersion, so it binds large fragments too weakly, to the slab and to each other. A star marks what is adsorbed. Energies are electronic, with no zero-point energy unless they say so. PET-MAD ran with D3 dispersion. The slab is Ti24Si48, with its lowest 30 atoms held, in a cell of 1.36 nm² by 27.5 Å, with a dipole correction. Its k-mesh is 2×2 shifted for structures and 3×3 for energies, which are extrapolated from a Gaussian smearing of 0.2 eV. Each energy had a search for lower electronic states. rev-vdW-DF2's also tested for a magnet, and the other methods have spin only where it found one. In a bond or a structure the slab's atoms are marked (s) and the layer's (l), and z is from the slab's highest atom under the layer alone. Atoms count as bonded within 1.22 times the sum of their covalent radii plus 0.1 Å, and hollows of different stacking aren't told apart. Wavenumbers are with the slab held still, so by the reduced mass the stretch of a bond to one of its atoms is too low, by up to about half where that atom is much the lighter. The layer is held still too, so the stretch of a heavy atom's bond to one of its light atoms can be several times too low. The layer's copies are spectators, and whatever the equation names is added to them. Every structure has that same count, which stay whole on the slab but are arranged anew, and its energy is taken against the layer alone, as its own search arranged it, which needn't be the lowest way. What is added can squeeze the spectators into the rest of a small cell, which can cost more than on a wide face at this coverage. Only a metal atom that is added, bare or in a complex, may bond to spectators, and not if one of its ligands is their like. Any other bond to one counts as another species, and so as another step. Whether such a layer would form, or last at a process's temperature, isn't tested here.", "the_layer_alone_in_rev-vdW-DF2": {"copies_by_their_bonds": {"O to 1 Si": 3, "O to 1 Si and 1 Ti": 3}, "it_rebuilds_the_face": "It moves atoms of the slab by up to about 1.1 Å."}, "known_errors": ["Against 9 binding energies of H, O and small molecules on Ru, Rh and Ir, derived from measurements, the mean absolute error was 0.33 eV (29% of the mean size) in rev-vdW-DF2, 0.49 (43%) in r²SCAN+rVV10, 0.33 (29%) in optB88-vdW and 0.29 (25%) in RPBE. In rev-vdW-DF2, all of them were too strong. RPBE's error is mostly that of NH₃ and two alkanes, which it binds too weakly or not at all. In rev-vdW-DF2, 7 differences between them of over 0.2 eV (0.61 on average) were 25% off, and 100% had the right sign. So rev-vdW-DF2 missed our pass mark (0.2 eV and 25%, with differences under 50% off and 85% right in sign). Trends between faces are barely tested. No measured case had a halogen, a precursor or a large ligand, or was on Mo or a compound.", "That check is of clean faces. Among spectators only two values were checked, water's binding among O on Ru and CO's barrier to burning among O on Rh (with 0.44 of a layer, against the measured 0.5), and the mean absolute error was 0.18 eV (20% of the mean size) in rev-vdW-DF2, 0.33 (37%) in r²SCAN+rVV10, 0.18 (21%) in optB88-vdW and 0.27 (30%) in RPBE. These are too few for a pass.", "A lower arrangement may exist. A fragment that is no step's reactant has seldom had such a start.", "Of 161 random states and tops on covered faces, a search twice as long from another seed found one lower by over 0.1 eV for 29 (18%), by 1.12 eV at most, and only a higher one for 25. It found one for 1 of the 2 that had none.", "In 14 random cases with no spin in the narrower cells, VASP's r²SCAN+rVV10 gave the saddles' heights over their two ends within 0.008 eV of this program's on average (1.0% of their mean size), and 0.04 eV at worst."], "search": "The learned potential PET-MAD relaxed 112 starts, and then 192 changes to the lowest. The starts brought the free molecule down onto the layer or into a hole in it, or took its poses from the clean face, so a lower form may lie behind a barrier. Some were set aside, as it broke up (14 starts); one of the slab's atoms left its site (10 starts); two spectators came within bonding distance (5 starts); a spectator rose out of contact with the slab (3 starts); it bonded to a spectator (2 starts). Another learned potential relaxed the lowest again. DFT relaxed 6 of the proposed structures.", "reaction": "SiH3N(CH3)2(g) → SiH3N(CH3)2*", "its_energy_eV": {"covered": {"rev-vdW-DF2": -0.33, "r²SCAN+rVV10": -0.33, "optB88-vdW": -0.47, "RPBE": 0.14, "range": "0.61 eV, 192% of their mean size (0.14 eV without RPBE)", "signs": "differ, but only by RPBE's"}, "clean": {"rev-vdW-DF2": -1.03, "r²SCAN+rVV10": -1.1, "optB88-vdW": -0.96, "RPBE": -0.02}}, "rise_from_the_clean_face_eV": {"rev-vdW-DF2": 0.7, "r²SCAN+rVV10": 0.77, "optB88-vdW": 0.48, "RPBE": 0.16, "range": "0.61 eV, 116% of their mean size (0.29 eV without RPBE)", "signs": "agree"}, "in_rev-vdW-DF2": {"bonded": "it lies clear of the slab", "bonded_on_the_clean_face": "N to 1 Si; Si to 1 Si and 1 Ti; H to 1 Ti", "bonds_to_the_slab_Å": "none, and the nearest contact is 5.65 Å", "own_bonds_Å": {"C1–N5": 1.46, "N5–C6": 1.46, "N5–Si10": 1.73, "Si10–H11": 1.5, "Si10–H12": 1.49, "Si10–H13": 1.49}, "bader_charge_e": 0.01, "bader_charges_e": {"C1": 0.35, "N5": -1.44, "C6": 0.35, "Si10": 2.76}, "work_function_eV": {"the_layer_alone": 3.12, "with_it": 3.08}, "wavenumbers_cm-1": "22 30 45 56 72 86 152 167 230 257 270 359 655 670 697 895 940 942 985 1055 1085 1131 1168 1266 1397 1422 1425 1434 1452 1471 2089 2150 2168 2857 2860 2924 2928 2996 3001", "to_the_nearest_spectators_Å": ["H2–H(l) 2.46", "N5–H(l) 2.63", "H2–H(l) 2.67"], "structure_Å": "C1 0.00 0.00 5.72; H2 0.84 -0.16 5.01; H3 -0.45 0.98 5.49; H4 0.43 0.05 6.74; N5 -0.99 -1.06 5.57; C6 -0.43 -2.39 5.77; H7 -0.03 -2.53 6.80; H8 0.39 -2.57 5.06; H9 -1.20 -3.16 5.59; Si10 -2.64 -0.74 5.97; H11 -2.91 -0.58 7.44; H12 -3.04 0.53 5.30; H13 -3.45 -1.89 5.48; H(l) 1.71 -1.23 2.97; H(l) -1.60 -1.97 3.19; H(l) 1.35 0.98 2.66"}, "notes": ["SiH3N(CH3)2* is bound differently on the clean face (N to 1 Si; Si to 1 Si and 1 Ti; H to 1 Ti), so the two faces' values are of unlike states."], "doubts": ["Some of these results are doubtful; see the notes after them."], "notes_on_the_results": {"doubts": ["SiH3N(CH3)2*, with the layer, moves an atom of the slab by about 1.12 Å, so it doesn't simply lie on the face as that was cut.", "In rev-vdW-DF2 2 of 6 starts of SiH3N(CH3)2* didn't stay as they were. The lowest of those became SiH2N(CH3)2* + H*, 1.75 eV above the given state, which may be short-lived.", "On PET-MAD 19 of 112 starts of SiH3N(CH3)2* broke up, so it may split where it reaches the slab, as most of those starts put it in a ready hole in the layer. Its state is only the lowest that stayed whole.", "In rev-vdW-DF2 1 of 5 starts of SiH3N(CH3)2* on the clean face didn't stay as they were. The lowest of those became SiH2N(CH3)2* + H*, 0.27 eV above the given state, which may be short-lived."]}, "run_times": ["a search for a fragment's layers with the learned potential PET-MAD (204 atoms): 7,792 s on 16 vCPUs (AMD EPYC).", "anneals by molecular dynamics, and relaxations with a learned potential, and not DFT (138 atoms): 134 s on one shared H100.", "relaxations with a learned potential, and not DFT, 2 runs (138 to 151 atoms): 3 s each on one shared H100.", "rev-vdW-DF2 relaxation of a slab in our DFT code, 11 runs (138 to 151 atoms): 99 to 753 s each on 16 vCPUs (AMD EPYC, Intel Xeon).", "rev-vdW-DF2 single point on a slab in our DFT code, with a search for lower electronic states, 7 runs (138 to 151 atoms): 31 to 866 s each on 16 vCPUs (AMD EPYC, Intel Xeon).", "a search for a fragment's poses with the learned potential PET-MAD (85 atoms): 1,448 s on 16 vCPUs (AMD EPYC).", "a search for a fragment's poses among spectators with the learned potential PET-MAD (151 atoms): 7,183 s on 16 vCPUs (Intel Xeon).", "r²SCAN+rVV10 single point on a slab in our DFT code, with a search for lower electronic states, 4 runs (138 to 151 atoms): 126 to 509 s each on 16 vCPUs (AMD EPYC, Intel Xeon).", "optB88-vdW single point on a slab in our DFT code, with a search for lower electronic states, 4 runs (138 to 151 atoms): 77 to 165 s each on 16 vCPUs (AMD EPYC, Intel Xeon).", "RPBE single point on a slab in our DFT code, with a search for lower electronic states, 4 runs (138 to 151 atoms): 36 to 66 s each on 16 vCPUs (AMD EPYC, Intel Xeon).", "rev-vdW-DF2 force constants of an adsorbate by finite differences in our DFT code, 3 runs (151 atoms): 306 to 527 s each on 16 vCPUs (AMD EPYC, Intel Xeon).", "rev-vdW-DF2 relaxation with a molecule's height held in our DFT code, with the learned potential PET-MAD choosing the steps, 2 runs (151 atoms): 175 to 519 s each on 16 vCPUs (AMD EPYC, Intel Xeon)."]}